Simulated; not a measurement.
{"fragment": "AlH2Cl", "formula": "AlH2Cl", "face": "Mo(110)", "about": "Part of a network of reactions for the thermal atomic layer deposition of Mo on itself. The slab was cut from the crystal at rev-vdW-DF2's lattice (a = 3.149 Å), and is 6.7 Å thick, with its lowest 50% of atoms held. In rev-vdW-DF2's tests of this slab with Cl, CO and an adatom, a finer k-mesh than the energies' moved an energy of adsorption by up to 0.03 eV (1.5%), a wider cell (where the site was the same) by 0.02 eV (0.8%), and more held layers by 0.02 eV (0.9%), where the percentages are of those energies' mean size. ", "method": "Plane-wave PAW DFT. rev-vdW-DF2 made the structures and vibrations, from starts that learned potentials proposed, and r²SCAN+rVV10, optB88-vdW and RPBE are single points on those structures. optB88-vdW is close kin to rev-vdW-DF2, so their agreement shows little, and RPBE has no dispersion, so it binds large fragments too weakly. A star marks what is adsorbed. Each fragment is alone in its cell on a clean face, where a film that grows is crowded and rough. Energies are electronic, with no zero-point energy unless they say so. The slab is Mo64, with its lowest 32 atoms held, in a cell of 1.12 nm² by 25 Å, with a dipole correction. Its k-mesh is 2×2 shifted for structures and 3×3 for energies, which are extrapolated from a Gaussian smearing of 0.2 eV. Each energy had a search for lower electronic states. rev-vdW-DF2's also tested for a magnet, and the other methods have spin only where it found one. Free molecules and solids were relaxed in rev-vdW-DF2 too, in cells and meshes of their own, and each method has one cutoff for them and the slab. Atoms count as bonded within 1.22 times the sum of their covalent radii plus 0.1 Å, and hollows of different stacking aren't told apart. Wavenumbers are with the slab held still, so by the reduced mass the stretch of a bond to one of its atoms is too low, by up to about half where that atom is much the lighter.", "search": "The learned potential PET-MAD relaxed 40 starts, which were made by docking it at random sites. It then tried 16 changes to the lowest. Another learned potential relaxed 96 more starts. DFT relaxed 4 of the proposed structures.", "known_errors": ["Against 9 binding energies of H, O and small molecules on Ru, Rh and Ir, derived from measurements, the mean absolute error was 0.33 eV (29% of the mean size) in rev-vdW-DF2, 0.49 (43%) in r²SCAN+rVV10, 0.33 (29%) in optB88-vdW and 0.29 (25%) in RPBE. In rev-vdW-DF2, all of them were too strong. RPBE's error is mostly that of NH₃ and two alkanes, which it binds too weakly or not at all. In rev-vdW-DF2, 7 differences between them of over 0.2 eV (0.61 on average) were 25% off, and 100% had the right sign. So rev-vdW-DF2 missed our pass mark (0.2 eV and 25%, with differences under 50% off and 85% right in sign). Trends between faces are barely tested. No measured case had a halogen, a precursor or a large ligand, or was on Mo or a compound.", "In all 26 whole reactions that were checked against tabulated enthalpies (of metal halides, carbonyls and RuO₄), all four methods put the way from the gaseous precursor to the film too far uphill, by a mean 1.6 to 1.9 eV a molecule (47% to 57% of the mean size). Their spread doesn't show this error, and how it's shared among the steps is unknown.", "A random 75 early fragments were searched again, about three times as hard and from another seed. In rev-vdW-DF2 that found a state over 0.1 eV lower (3% of a mean formation energy) in 6 of them, by at most 0.8 eV. The larger ones among them had had about 50 to 65 starts on PET-MAD, where later ones have 112."], "first_starts_that_became_something_else_on_PET-MAD": {"Al* + Cl* + 2 H*": 20, "AlH2* + Cl*": 5, "AlH* + Cl* + H*": 4, "AlHCl* + H*": 3, "others": 3}, "adsorption_energy_eV": {"reaction": "AlH2Cl(g) → AlH2Cl*", "rev-vdW-DF2": -3.09, "r²SCAN+rVV10": -3.45, "optB88-vdW": -3.01, "RPBE": -2.58, "range": "0.87 eV, 29% of their mean size (0.44 eV without RPBE)", "signs": "agree"}, "formation_energy_eV": {"reaction": "Al(solid) + HCl(g) + 0.5 H2(g) → AlH2Cl*", "rev-vdW-DF2": -3.27, "r²SCAN+rVV10": -3.55, "optB88-vdW": -3.4, "RPBE": -2.78, "range": "0.77 eV, 24% of their mean size (0.28 eV without RPBE)", "signs": "agree"}, "desorption": {"about": "Whole, by detailed balance with an ideal gas, assuming that every collision sticks with no barrier, on 15 sites a nm². It may react sooner. The adsorbate's atoms vibrate harmonically on a rigid slab, with imaginary modes and those under 50 cm⁻¹ raised to that, which understates the entropy of what is loosely bound.", "°C": [200, 300, 400], "rev-vdW-DF2_zero_point_change_on_adsorbing_eV": 0.04, "free_energy_of_adsorption_at_10_Pa_eV": {"rev-vdW-DF2": [-1.85, -1.6, -1.35], "r²SCAN+rVV10": [-2.21, -1.96, -1.72], "optB88-vdW": [-1.76, -1.51, -1.27], "RPBE": [-1.33, -1.08, -0.84]}, "log10_rate_constant_per_s": {"rev-vdW-DF2": [-15.7, -10.1, -6.2], "r²SCAN+rVV10": [-19.5, -13.3, -8.9], "optB88-vdW": [-14.8, -9.3, -5.6], "RPBE": [-10.2, -5.6, -2.3], "range": [9.3, 7.7, 6.6], "range_without_RPBE": [4.7, 4.0, 3.3]}}, "in_rev-vdW-DF2": {"bonded": "Al to 3 Mo; H to 1 Mo (×2)", "bonds_to_the_slab_Å": {"Al1–Mo(s)": [2.64, 2.65, 2.79], "H3–Mo(s)": [1.83], "H4–Mo(s)": [1.83]}, "own_bonds_Å": {"Al1–Cl2": 2.11, "Al1–H3": 1.84, "Al1–H4": 1.8}, "bader_charge_e": -0.28, "bader_charges_e": {"Al1": 1.7, "Cl2": -0.8, "H3": -0.58, "H4": -0.6}, "work_function_eV": {"clean": 4.84, "with_it": 5.3}, "d_band_centre_of_the_bonded_atoms_when_clean_eV": -0.21, "largest_move_of_a_slab_atom_Å": 0.09, "wavenumbers_cm-1": "46 53 135 177 195 296 447 545 879 1071 1455 1486", "structure_Å": "Al1 0.00 0.00 2.12; Cl2 -0.52 -0.15 4.15; H3 1.53 -1.00 1.87; H4 0.71 1.63 1.85; Mo(s) -1.49 -1.02 -0.01; Mo(s) 1.30 -1.07 0.06; Mo(s) 0.35 1.62 0.06"}, "doubts": ["Some of these results are doubtful; see the notes after them."], "notes_on_the_results": {"doubts": ["In DFT 3 of its 4 starts didn't stay whole, and the lowest of those became AlCl* + 2 H*, so this minimum may be a high and short-lived one, whose energy is no guide to how strongly the face binds it."]}, "run_times": ["a search for a fragment's poses with the learned potential PET-MAD (68 atoms): 144 s on 16 vCPUs (Intel Xeon).", "relaxations with a learned potential, and not DFT (68 atoms): 14 s on one shared H100.", "rev-vdW-DF2 relaxation of a slab, 5 runs (64 to 68 atoms): 29 to 334 s each on 16 vCPUs (AMD EPYC, Intel Xeon).", "rev-vdW-DF2 single point on a slab, with a search for lower electronic states, 3 runs (64 to 68 atoms): 20 to 281 s each on 16 vCPUs (AMD EPYC).", "r²SCAN+rVV10 single point on a slab, with a search for lower electronic states, 2 runs (64 to 68 atoms): 166 to 495 s each on 16 vCPUs (AMD EPYC, Intel Xeon).", "optB88-vdW single point on a slab, with a search for lower electronic states, 2 runs (64 to 68 atoms): 41 to 62 s each on 16 vCPUs (AMD EPYC).", "RPBE single point on a slab, with a search for lower electronic states, 2 runs (64 to 68 atoms): 45 to 68 s each on 16 vCPUs (AMD EPYC, Intel Xeon).", "rev-vdW-DF2 force constants of an adsorbate by finite differences in the DFT code (68 atoms): 367 s on 16 vCPUs (AMD EPYC)."]}